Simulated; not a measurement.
{"formula": "Y3Ga5O12", "space_group": "Ia-3d", "property": "the elastic constants, and the bulk, shear and Young's moduli", "method": {"name": "small strains, starting from the crystal as relaxed in vdW-DF2", "program": "VASP 6.6.1", "run_in": "vdW-DF2", "as_run": ["VASP strained the relaxed crystal, in vdW-DF2."], "in_general": "The cell is strained slightly along each independent direction, its atoms are relaxed, and the elastic constants are read from the stresses, in the ground state's own method and magnetic order. The moduli are Hill's means for a dense polycrystal at 0 K. They say how a perfect crystal gives at first, and nothing of when it yields or breaks. Our DFT code, VASP or ABINIT gives the forces and stresses, and our own scripts fit the constants to them. Outside our DFT code they also relax the atoms, and they correct VASP's stress for its cutoff."}, "notes": ["VASP strained the relaxed crystal, in vdW-DF2."], "structure": {"cell": {"a": 12.614}, "sites": [["Y", "24c", 0.125, 0, 0.25], ["Ga", "16a", 0, 0, 0], ["Ga", "24d", 0.375, 0, 0.25], ["O", "96h", 0.0266, 0.0558, 0.6508]], "relaxed_in": "vdW-DF2", "starting_structure": "a measured one from the Crystallography Open Database"}, "values": {"bulk_modulus_in_GPa": 141, "shear_modulus_in_GPa": 76, "Young's_modulus_in_GPa": 194}, "notes_on_the_results": {"notes": ["Elastic constants in GPa (atoms relaxed under strains of about 1%): C₁₁ = 234, C₁₂ = 95.0, C₄₄ = 80.9.", "A polycrystal, by Hill's mean: bulk modulus 141 GPa, shear modulus 76.1 GPa, Young's modulus 194 GPa, Poisson's ratio 0.27."]}, "run_times": {"this_calculation": ["The learned potential PET-OMat, finite-difference Hessian to precondition DFT's relaxation, 2 runs (80 atoms): 19 s each on 4 vCPUs (Intel Xeon).", "VASP, vdW-DF2 relaxation in a fixed cell for the elastic constants, 2 runs (80 atoms, 3×3×3 k-mesh): 70 min (4 steps) and 85 min (7 steps) on 32 vCPUs.", "Together these used 83 vCPU-hours."]}}